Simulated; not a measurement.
{"formula": "LiTiVSe4", "space_group": "Cm", "property": "magnetic ground state among collinear orders", "method": {"name": "r²SCAN", "program": "dft", "known_error": "On metals of V to Ni other than oxides and halides in our tests, it told rightly whether a magnet has a net moment or is an antiferromagnet in 82 of 96, made strong magnets' net moments 14% too large on average, and gave moments to 13 of 22 that have no magnetic order. Its competing phases and elements may have used any of our builds. Put on one zero, their energies agreed within 0.13 meV per atom in nine of ten, but about one magnetic run in fifty ended in another state."}, "notes": ["The moments are spins alone, and a site's is that within a sphere whose radius is about 0.4 of its atom's shortest bond.", "A label such as Se1 counts that element's sites, in the structure's order.", "The polarisation is averaged over about 0.1 eV.", "Moments that are too large can reverse the polarisation's sign, as they do in iron.", "In our tests r²SCAN made most magnetic metals' net moments too large, a few by over half. A weak moment can be several times too large, and even a large one may not be real."], "caution": "Some of these results are doubtful; see the notes after them.", "structure": {"cell": {"a": 13.181, "b": 3.586, "c": 6.237, "beta": 82.46}, "sites": [["Li", "2a", 0, 0, 0], ["Ti", "2a", 0.2483, 0, 0.2746], ["V", "2a", 0.7515, 0, 0.7497], ["Se", "2a", 0.1332, 0, 0.6272], ["Se", "2a", 0.3622, 0, -0.1041], ["Se", "2a", 0.6362, 0, 0.1228], ["Se", "2a", 0.8671, 0, 0.3886]], "relaxed_in": "r²SCAN", "starting_structure": "a calculated one, made by putting other elements into a structure from the Materials Project or the Crystallography Open Database and relaxing it with the learned potential PET-OMat"}, "values": {"magnetic_order": "ferromagnetic", "kind_of_order_is_decided_in_this_method": false, "net_moment_μB_per_formula_unit": 2.0, "magnetisation_T": 0.16, "site_moments_μB": {"Ti": 0.17, "V": 1.77, "Se1": -0.07, "Se2": -0.07, "Se3": -0.04, "Se4": -0.04}, "spin_polarisation_at_fermi_level_percent": 91, "list_of_orders": [{"order": "spins opposed in none of the V–V pairs at 3.59 Å, all at 6.24 Å and none at 6.83 Å", "energy_meV_per_magnetic_atom": 0.0}, {"order": "parallel spins", "energy_meV_per_magnetic_atom": 0}, {"order": "spins opposed in none of the V–V pairs at 3.59 Å, none at 6.24 Å and all at 6.83 Å", "energy_meV_per_magnetic_atom": 2.0}, {"order": "spins opposed in none of the V–V pairs at 3.59 Å, half at 6.24 Å and none at 6.83 Å", "energy_meV_per_magnetic_atom": 2.7}, {"order": "spins opposed in all of the V–V pairs at 3.59 Å, none at 6.24 Å and half at 6.83 Å", "energy_meV_per_magnetic_atom": 46}]}, "ground_state": {"method": "r²SCAN", "program": "dft", "energy_above_hull_meV_per_atom": 8}, "notes_on_the_results": {"notes": ["By their coarse meshes of k-points, the list's energies can be several meV off.", "The crystal's relaxation moved far from the starting structure.", "Started from a learned potential's guess instead, DFT relaxes the crystal into another form, with space group Cm and 20.57 Å³ per atom, which is 15 meV per atom lower, and which the energy above the hull doesn't count. That form is ferromagnetic, with moments of up to 1.74 μB within atomic spheres.", "The magnetic order is undecided, since the lowest states are too close to rank with confidence. One of them has opposed spins and no net moment, and the values are for another.", "This is the lowest state found from 13 collinear starts. The list's distances and energies, per V, are from rougher runs with fewer k-points, on the structure relaxed from parallel spins. With the two compared states relaxed and with the full k-points, the best other state lies 0.3 meV per V higher. The list leaves out further states, from +3.2 up.", "The minority spin has a gap of 0.29 eV, with the Fermi level within 0.05 eV of its lower edge.", "The ground state's bands, in r²SCAN, touch or overlap only slightly, and that functional can close a real gap."]}}